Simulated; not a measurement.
{"film": "amorphous In–Ga–Zn oxide (In:Ga:Zn = 1:1:4)", "defect": "an oxygen vacancy", "method": "Plane-wave PAW DFT in VASP 6.6.1, with the potentials In_d, Ga_d_GW, Zn, O and H, at 450 eV, in a periodic amorphous cell of about 72 metal atoms, made self-consistent at the one k-point (¼, ¼, ¼). Each run begins with a rough one in PBEsol, which in a charged cell gives a BRMIX warning, as it starts from neutral atoms. Every run is a single point at a structure that r²SCAN relaxed in our DFT code, in a cell that a learned potential had quenched. A defect's structure is a minimum from a search about one site. It needn't be the lowest there, nor its charge the stable one. The cell has one defect for about 100 O, and a uniform background cancels any charge. Its O are matched to the perfect film's by the least movement, which also names any vacant site, and a distance from the defect is from the nearest of that site and its H. r²SCAN and LAK are meta-GGAs, and HSE06 is a screened hybrid. A quadrupole coupling, as NMR sees it, is C_Q = eQV_zz/h, where V_zz is the largest principal value in size of the electric field gradient at the nucleus, with the atoms at rest and no spin. η is that tensor's asymmetry, from 0 to 1, and near 1 the sign of C_Q means little. Q is 2.85783 for ²H, −25.58 for ¹⁷O, 772 for ¹¹⁵In, 107 for ⁷¹Ga and 122 for ⁶⁷Zn, in mb (Pyykkö, Mol. Phys. 116, 1328, 2018), the last good to 8%. The cores are frozen, so their polarisation is left out. The atoms described are any H, any hydroxyl's O, the nearest metal to any H on metal and, where electrons are trapped, the nearby metal or pair of metals whose spheres gain most s electrons in r²SCAN. Beside an H, those must also match the metals that hold the electrons in our DFT code. If that leaves no O or no metal, the most changed one is added, which is that within 4 Å whose 1s level the defect moves most, up or down. In, Ga and Zn count as bonded to O within 2.65, 2.35 and 2.5 Å, and to H within 2.45, 2.2 and 2.25, and H to O within 1.3.", "film's_making": "The film is modelled by 6 cubic, periodic and stoichiometric cells of 156 atoms, with no surface and no hydrogen of their own. A learned potential cooled each from a melt, at 10 K/ps from 1,900 to 700 K, at no pressure. 2 more of this film's cells were dropped for beginning to crystallise. r²SCAN relaxed the cells to zero pressure, though a cube keeps a shear stress of about 1 GPa, and aged them: it put a vacancy (neutral, and +2) or a proton at each O, or a hydride beside each metal atom, relaxed, undid that and relaxed again, and kept any form that was over 0.04 eV lower with no O–O or metal–metal bond. A wider search can still find lower ones. A sputtered or ALD film isn't made so, and its structure may differ.", "known_errors": "Against PySCF's r²SCAN with all electrons in 11 small molecules, the gradients at In, Ga and Zn were on average 10 to 12% too small with the usual potentials, and 2 to 4% with semicore ones, which free the next s and p shells. With either they were about 4% too small at O, and 3% too large at H. In four cells of amorphous InGaZnO₄, semicore potentials raised In's by 10%, Ga's by 9% and Zn's by 4%. No value here is corrected for that. In five defects' cells with the usual potentials, a cutoff of 600 eV or four k-points moved an element's in r²SCAN by under 1% on average. No larger cell was tried, and no second code has repeated a film.", "lab_check": "Against seven measured couplings of Zn, Ga and O in crystalline oxides and hydroxides, r²SCAN's median miss was 20%, which misses our bar of 15%, LAK's 20% and HSE06's 18%. r²SCAN's were 20 to 26% too small at three Ga, 43% at the one Zn, and up to 17% too large at three O. With semicore potentials, which we tried afterwards, its median miss was 18%. We found none at In or H, or in a film.", "series": "Quadrupole couplings: oxygen vacancies in amorphous In–Ga–Zn oxide (In:Ga:Zn = 1:1:4)", "cell": {"name": "cell 5, site 107", "atoms_with_no_defect": "In12 Ga12 Zn48 O84", "side_Å": 12.55, "film's_density_g/cm³": 5.7}, "charge": "0", "metals_about_the_vacant_site_in_the_perfect_film": "InGaZn2", "atoms_within_4_Å_of_the_defect_or_described_below,_by_their_numbers_in_this_cell,_xyz_in_Å": "the vacant site: 0.00 0.00 0.00; Ga 15: -0.32 1.54 -0.04; Zn 28: 0.14 -0.30 1.71; In 3: -0.93 -1.26 -1.45; O 116: 0.98 -2.14 -1.01; Zn 68: 2.47 -0.66 -0.17; O 140: 2.09 -0.78 1.73; O 85: 0.00 2.27 -1.78; O 103: -2.14 2.03 -0.07; O 146: 2.64 1.14 -0.87; O 122: -0.59 -2.22 1.94; O 107: 0.43 2.84 1.17; O 95: -2.84 -0.47 -1.22; Ga 13: -3.26 0.61 0.17; O 87: -2.84 -0.15 1.76; O 111: -0.57 0.73 3.22; O 99: -0.59 -0.44 -3.30; In 9: 0.43 -3.43 0.58; Zn 62: -2.61 -2.00 1.98; In 1: 1.98 3.03 -1.64", "nuclei": [{"nucleus": "¹⁷O of atom 116", "is": "the most changed O within 4 Å", "neighbours_(and_how_many_O_each_metal_has)": "Zn at 1.95 Å (4 O), In at 2.12 Å (4 O), In at 2.15 Å (4 O), Zn at 2.26 Å (4 O)", "from_the_defect_Å": 2.56, "in_the_perfect_film": "Zn at 1.92 Å (4 O), In at 2.10 Å (4 O), In at 2.14 Å (5 O), Zn at 2.27 Å (5 O)", "moved_from_there_Å": 0.16, "in_the_perfect_film_in_r²SCAN": {"C_Q_MHz": 2.89, "η": 0.94}, "C_Q_MHz": {"r²SCAN": -2.89, "LAK": -2.65, "HSE06": -2.99}, "η": {"r²SCAN": 0.79, "LAK": 0.76, "HSE06": 0.86}}, {"nucleus": "⁷¹Ga of atom 15", "is": "a metal with a share of the trapped electrons", "neighbours": "O at 1.89, 1.92 and 1.92 Å; nearest metal Zn at 2.57 Å", "from_the_defect_Å": 1.57, "in_the_perfect_film": "O at 1.84, 1.84, 1.86 and 1.87 Å; nearest metal Zn at 2.97 Å", "moved_from_there_Å": 0.26, "s_electrons_gained_in_r²SCAN": 0.09, "in_the_perfect_film_in_r²SCAN": {"C_Q_MHz": 4.5, "η": 0.94}, "C_Q_MHz": {"r²SCAN": -12.5, "LAK": -13.7, "HSE06": -12.9}, "η": {"r²SCAN": 0.22, "LAK": 0.21, "HSE06": 0.25}}], "other_atoms_within_4_Å": {"columns": "the atom (and its neighbours), its distance from the defect in Å, C_Q in MHz in the perfect film in r²SCAN, the same here in r²SCAN, LAK and HSE06, and η here in r²SCAN", "rows": ["Zn 28 (3 O, was 4 O) 1.74 -16.7 -13.1 -12.8 -13.1 0.11", "In 3 (4 O, was 5 O) 2.14 -138 226 220 234 0.60", "Zn 68 (4 O, was 5 O) 2.56 -16.8 27.1 27.7 27.6 0.42", "O 140 (Zn4) 2.82 2.57 2.77 2.60 2.85 0.84", "O 85 (InGaZn2) 2.89 -2.41 -1.95 -1.88 -1.97 0.63", "O 103 (Ga2Zn) 2.95 -3.75 3.63 3.34 3.81 0.78", "O 146 (InZn2) 3.01 5.37 5.57 5.01 5.85 0.60", "O 122 (In2Zn2) 3.01 -2.73 -2.25 -2.10 -2.50 0.75", "O 107 (GaZn2) 3.10 5.71 5.36 5.04 5.62 0.84", "O 95 (InGaZn) 3.13 3.50 3.85 3.51 4.07 0.79", "Ga 13 (4 O) 3.32 -12.1 -12.0 -12.0 -12.4 0.67", "O 87 (InGaZn) 3.35 4.93 4.93 4.67 5.10 0.44", "O 111 (In2Zn2) 3.35 2.22 2.23 -2.12 2.32 0.99", "O 99 (In2Zn2) 3.38 2.71 2.78 2.56 2.99 0.38", "In 9 (4 O) 3.51 -183 -188 -186 -200 0.67", "Zn 62 (4 O) 3.84 -25.5 -25.4 -25.7 -26.6 0.61", "In 1 (5 O) 3.97 -79 66 66 67 0.71"]}, "run_times": ["r²SCAN ground state, with core levels and field gradients, in VASP, 2 runs (155 to 156 atoms): 570 to 602 s each on 16 vCPUs (AMD EPYC).", "LAK ground state, with core levels and field gradients, in VASP (155 atoms): 898 s on 16 vCPUs (AMD EPYC).", "HSE06 ground state, with core levels and field gradients, in VASP (155 atoms): 3,132 s on 16 vCPUs (AMD EPYC)."]}